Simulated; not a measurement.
{"material": "Hf0.5Zr0.5O2 with Gd on 12.5% of the cation sites and compensating vacancies on 3.12% of the O sites, stress-free", "series": ["Hf0.5Zr0.5O2 with 4 X on cation sites and 2 anion vacancies, in a cell of 32 formula units, stress-free: the element X changes", "Hf0.5Zr0.5O2 with 2n Gd on cation sites and n anion vacancies, in a cell of 32 formula units, stress-free: the number n changes", "Fluorite oxides with 4 Gd on cation sites and 2 anion vacancies, in a cell of 32 formula units, stress-free: the host changes"], "method": "Plane-wave PAW DFT in our DFT code, with static nuclei, in a neutral periodic cell of 32 formula units, Hf14Zr14Gd4O62. Structures were searched with the learned potential PET-MAD, which also proposed the steps, and relaxed on r²SCAN+rVV10's forces at the k-point (¼, ¼, ¼). Values in r²SCAN, PBEsol and LDA are each relaxed again in that functional, on its own lattice, and HSE06's are single points on the r²SCAN+rVV10 structures. Energies, gaps and charges are taken on four k-points that include Γ, after a search for lower electronic states, which also tries spin in the main method, and in the others if the gap is narrow. A gap is between the last filled and the first empty level there, a defect's included. The smooth cutoff is centred at 570 eV, or 510 eV in HSE06. The cell's edges are free and its angles held, but for the monoclinic phase's own. The polar phase's long axis is a, its polar and spacer layers alternate along b, and its polar axis is c. Space groups are those of the pure oxides. Each phase was tested for a plateau by relaxing its atoms further, towards 0.001 eV/Å, and then its cell if they moved, and any fall of over 0.5 meV per formula unit was kept. The cations are in one fixed quasi-random arrangement. The 4f shell of Gd is held in the core. Coordinations are Hoppe's effective ones, with their weighted bond lengths. PET-MAD tried each compensating vacancy or guest anion on each site in turn, separately in each stress-free phase. With several such vacancies that reaches only a few of their arrangements, so a phase's lowest one may lie several to tens of meV per formula unit under the one that is given. The search for the tetragonal phase leans against forms in which Hf and Zr lose their eighth bond, and of two searches for a sevenfold phase, one that keeps it whole is preferred to one that half collapses. Two cells' levels are lined up by the mean electrostatic potential at their O atoms. There is no vibrational, surface or interface energy.", "known_errors": ["The checks against measurements give mean differences, for r²SCAN+rVV10 unless another method is named. Our marks were set beforehand. A value's is in brackets, and changes between compositions or stresses have to be within 50% of their size, with 80% going the right way.", "The polar phase's lattice constants, against measured ones of HfO2 with Ce, Y or Zr and of ZrO2: 0.6% off on 16 values (mark 1%). This met our marks.", "The HSE06 gap, against a film of Hf0.5Zr0.5O2: 6% too high on 1 value (mark 10%). This met our marks.", "The tetragonal phase's energy over the monoclinic's at 0 K, against the heats of that change in hot HfO2 and ZrO2: 28% too high on 2 values (mark 30%); the change is 98% off. This missed our marks.", "Whether the dopants with which one lab found a high remanent polarisation (Y, La, Sr, Ba, Nd, Sm and Er) favour polar over monoclinic HfO2, at 6.25%, more than those with a low one (Al, Ga, In, Mg, Co and Ni): 42 of 42 pairs go the right way. This met our marks. The order within either group wasn't tested.", "Which way HfO2's phases move with more Y, Sr, Ba, Mg or Ce, against experiment: 5 of 6 go the right way. This met our marks. The wrong one is Mg's.", "Other dopants weren't checked, nor the effects of vacancies or strain.", "VASP's r²SCAN+rVV10 differs by 6% on 23 energies (of 36 meV per formula unit on average).", "In undoped crystals, on 33 energies (of 47 meV per formula unit on average), the differences from the RPA are 6% for r²SCAN+rVV10, 33% for r²SCAN, 13% for PBEsol, 35% for LDA and 50% for HSE06.", "A doped cell's stress-free phases are searched twice, the second time harder. So a lower form may remain.", "Another quasi-random arrangement of the dopants changed 84 energies between phases by 24% on average, and 28 meV per formula unit at most."], "doubts": ["Some of these results are doubtful; see the notes after them."], "energy_over_the_polar_phase_meV_per_formula_unit": {"monoclinic (P2₁/c)": {"r²SCAN+rVV10": -11.5, "r²SCAN": -26.4, "PBEsol": -26.4, "LDA": -12.6, "HSE06": -36.4, "methods_agree_on_the_sign": "yes"}, "antipolar orthorhombic (Pbca)": {"r²SCAN+rVV10": -1.7, "r²SCAN": 0.2, "PBEsol": 0.0, "LDA": -0.7, "HSE06": 1.6, "methods_agree_on_the_sign": "too close to tell"}, "tetragonal (P4₂/nmc)": {"r²SCAN+rVV10": -26.2, "r²SCAN": -18.5, "PBEsol": -24.4, "LDA": -40.3, "HSE06": -19.2, "methods_agree_on_the_sign": "yes"}}, "lowest_of_these": {"r²SCAN+rVV10": "tetragonal", "r²SCAN": "monoclinic", "PBEsol": "monoclinic or tetragonal (within 2 meV)", "LDA": "tetragonal", "HSE06": "monoclinic"}, "r²SCAN+rVV10_over_the_polar_phase_in_two_other_quasi_random_arrangements_searched_once_meV_per_formula_unit": [{"monoclinic": -0.1, "antipolar": -2.5, "tetragonal": -37.0}, {"monoclinic": -14.9, "antipolar": -7.3, "tetragonal": -33.4}], "changes": {"from": "Hf0.5Zr0.5O2, stress-free", "the monoclinic (P2₁/c) phase's energy over the polar phase's, in meV per formula unit": {"r²SCAN+rVV10": 27.4, "r²SCAN": 29.3, "PBEsol": 30.0, "LDA": 31.6, "HSE06": 29.2, "methods_agree_on_the_sign": "yes"}, "the antipolar orthorhombic (Pbca) phase's energy over the polar phase's, in meV per formula unit": {"r²SCAN+rVV10": 15.1, "r²SCAN": 13.2, "PBEsol": 14.0, "LDA": 15.2, "HSE06": 12.1, "methods_agree_on_the_sign": "yes"}, "the tetragonal (P4₂/nmc) phase's energy over the polar phase's, in meV per formula unit": {"r²SCAN+rVV10": -80.1, "r²SCAN": -74.9, "PBEsol": -74.9, "LDA": -79.5, "HSE06": -73.4, "methods_agree_on_the_sign": "yes"}, "the polar phase's gap, in eV": {"r²SCAN+rVV10": -0.44, "r²SCAN": -0.39, "PBEsol": -0.31, "LDA": -0.34, "HSE06": -0.45, "methods_agree_on_the_sign": "yes"}, "the polar phase's last filled and first empty levels, in eV": {"HSE06": [-0.01, -0.45]}}, "phases": {"polar orthorhombic (Pca2₁)": {"search": "PET-MAD relaxed 171 starts, of which 169 kept this phase, and r²SCAN+rVV10 refined 18.", "r²SCAN+rVV10": {"a_b_c_A": [5.267, 5.087, 5.137], "volume_per_cation_site_A3": 34.41, "by_element": {"Gd": {"coordination": 6.8, "bond_A": 2.32, "bader_charge_e": 2.21}, "Hf": {"coordination": 6.5, "bond_A": 2.122, "bader_charge_e": 2.72}, "Zr": {"coordination": 6.6, "bond_A": 2.143, "bader_charge_e": 2.68}, "O": {"coordination": 3.3, "bond_A": 2.146, "bader_charge_e": -1.36}}, "mean_anion_shifts_from_fluorite_A": {"tetragonal_along_a": 0.309, "polar_along_c": 0.238, "antipolar_along_c": 0.231}, "rms_shift_from_the_pure_phase_A": 0.2}, "r²SCAN": {"a_b_c_A": [5.285, 5.098, 5.15]}, "PBEsol": {"a_b_c_A": [5.257, 5.08, 5.128]}, "LDA": {"a_b_c_A": [5.206, 5.044, 5.087]}, "gap_eV": {"r²SCAN+rVV10": 4.14, "r²SCAN": 4.19, "PBEsol": 3.72, "LDA": 3.71, "HSE06": 5.27}, "lowest_sites_found": [{"what": "anion vacancy", "bonded_sites": ["Gd", "Hf", "Zr"], "nearest_dopant_A": 2.0, "nearest_vacancy_A": 5.8}, {"what": "anion vacancy", "bonded_sites": ["Hf", "Hf", "Zr"], "nearest_dopant_A": 3.5, "nearest_vacancy_A": 5.8}]}, "monoclinic (P2₁/c)": {"search": "PET-MAD relaxed 171 starts, of which 171 kept this phase, and r²SCAN+rVV10 refined 18.", "r²SCAN+rVV10": {"a_b_c_A": [5.315, 5.165, 5.231], "angles_deg": [90.0, 90.0, 98.8], "volume_per_cation_site_A3": 35.48, "by_element": {"Gd": {"coordination": 6.7, "bond_A": 2.31, "bader_charge_e": 2.2}, "Hf": {"coordination": 6.5, "bond_A": 2.12, "bader_charge_e": 2.71}, "Zr": {"coordination": 6.5, "bond_A": 2.138, "bader_charge_e": 2.67}, "O": {"coordination": 3.4, "bond_A": 2.142, "bader_charge_e": -1.36}}}, "r²SCAN": {"a_b_c_A": [5.342, 5.185, 5.235], "angles_deg": [90.0, 90.0, 99.0]}, "PBEsol": {"a_b_c_A": [5.316, 5.165, 5.22], "angles_deg": [90.0, 90.0, 99.2]}, "LDA": {"a_b_c_A": [5.262, 5.121, 5.184], "angles_deg": [90.0, 90.0, 99.1]}, "gap_eV": {"r²SCAN+rVV10": 4.09, "r²SCAN": 4.13, "PBEsol": 3.63, "LDA": 3.59, "HSE06": 5.19}, "last_filled_and_first_empty_levels'_shifts_from_the_polar_phase_eV": {"HSE06": [-0.02, -0.1]}, "lowest_sites_found": [{"what": "anion vacancy", "bonded_sites": ["Gd", "Hf", "Zr"], "nearest_dopant_A": 2.1, "nearest_vacancy_A": 5.5}, {"what": "anion vacancy", "bonded_sites": ["Hf", "Hf", "Zr"], "nearest_dopant_A": 3.6, "nearest_vacancy_A": 5.5}]}, "antipolar orthorhombic (Pbca)": {"search": "PET-MAD relaxed 171 starts, of which 171 kept this phase, and r²SCAN+rVV10 refined 18.", "r²SCAN+rVV10": {"a_b_c_A": [5.268, 5.071, 5.135], "volume_per_cation_site_A3": 34.3, "by_element": {"Gd": {"coordination": 6.7, "bond_A": 2.317, "bader_charge_e": 2.21}, "Hf": {"coordination": 6.6, "bond_A": 2.126, "bader_charge_e": 2.72}, "Zr": {"coordination": 6.6, "bond_A": 2.143, "bader_charge_e": 2.68}, "O": {"coordination": 3.4, "bond_A": 2.146, "bader_charge_e": -1.36}}}, "r²SCAN": {"a_b_c_A": [5.279, 5.085, 5.149]}, "PBEsol": {"a_b_c_A": [5.259, 5.065, 5.127]}, "LDA": {"a_b_c_A": [5.186, 5.04, 5.087]}, "gap_eV": {"r²SCAN+rVV10": 4.17, "r²SCAN": 4.21, "PBEsol": 3.72, "LDA": 3.78, "HSE06": 5.28}, "last_filled_and_first_empty_levels'_shifts_from_the_polar_phase_eV": {"HSE06": [-0.06, -0.05]}, "lowest_sites_found": [{"what": "anion vacancy", "bonded_sites": ["Gd", "Hf", "Zr"], "nearest_dopant_A": 2.0, "nearest_vacancy_A": 5.3}, {"what": "anion vacancy", "bonded_sites": ["Hf", "Hf", "Zr"], "nearest_dopant_A": 3.6, "nearest_vacancy_A": 5.3}]}, "tetragonal (P4₂/nmc)": {"search": "PET-MAD relaxed 171 starts, of which 171 kept this phase, and r²SCAN+rVV10 refined 18.", "r²SCAN+rVV10": {"a_b_c_A": [5.125, 5.136, 5.14], "volume_per_cation_site_A3": 33.83, "by_element": {"Gd": {"coordination": 7.5, "bond_A": 2.348, "bader_charge_e": 2.22}, "Hf": {"coordination": 6.7, "bond_A": 2.133, "bader_charge_e": 2.73}, "Zr": {"coordination": 7.0, "bond_A": 2.167, "bader_charge_e": 2.7}, "O": {"coordination": 3.5, "bond_A": 2.168, "bader_charge_e": -1.37}}, "rms_shift_from_the_pure_phase_A": 0.32, "share_of_Hf_and_Zr_with_eight_bonds_of_those_that_vacancies_allow": 0.62}, "r²SCAN": {"a_b_c_A": [5.136, 5.15, 5.155]}, "PBEsol": {"a_b_c_A": [5.115, 5.126, 5.13]}, "LDA": {"a_b_c_A": [5.074, 5.082, 5.085]}, "gap_eV": {"r²SCAN+rVV10": 4.44, "r²SCAN": 4.45, "PBEsol": 3.93, "LDA": 3.93, "HSE06": 5.59}, "last_filled_and_first_empty_levels'_shifts_from_the_polar_phase_eV": {"HSE06": [-0.01, 0.31]}, "note": "It's nearer to the cubic phase than to the tetragonal one, and that shift is from the cubic one.", "lowest_sites_found": [{"what": "anion vacancy", "bonded_sites": ["Hf", "Hf", "Zr", "Zr"], "nearest_dopant_A": 4.3, "nearest_vacancy_A": 5.7}, {"what": "anion vacancy", "bonded_sites": ["Gd", "Hf", "Hf", "Zr"], "nearest_dopant_A": 2.2, "nearest_vacancy_A": 5.7}]}, "non-polar orthorhombic (Pbcn)": {"search": "PET-MAD relaxed 395 starts, of which 26 kept this phase, and r²SCAN+rVV10 refined 4.", "not_found": "In r²SCAN+rVV10 it relaxed to a structure nearer to the tetragonal phase. It ended 0.24 Å rms from the pure tetragonal phase, with 1 atom over 0.7 Å from its sites, and 21% of the way to the polar phase. That end lies at -2.0 meV per formula unit from the polar phase."}}, "r²SCAN+rVV10_structure_of_the_polar_phase": {"cell_A": [[10.535, 0.0, 0.0], [0.0, 10.174, 0.0], [0.0, 0.0, 10.273]], "fractional_positions": {"Gd": "0.0139 0.0032 0.9986; 0.2384 0.5164 0.2687; 0.4988 0.5093 0.5017; 0.4876 0.7464 0.7523", "Hf": "0.0163 0.0103 0.4931; 0.9814 0.2421 0.7503; 0.0082 0.5057 0.5062; 0.9828 0.7415 0.2487; 0.2645 0.2434 0.4981; 0.2390 0.7485 0.5157; 0.5041 0.2341 0.2555; 0.4891 0.2472 0.7578; 0.5179 0.5061 0.9940; 0.4918 0.7380 0.2332; 0.7396 0.0100 0.7517; 0.7673 0.2426 0.0013; 0.7703 0.2441 0.4974; 0.7684 0.7349 0.9942", "Zr": "0.9845 0.2444 0.2465; 0.0179 0.5069 0.0016; 0.9802 0.7391 0.7489; 0.2359 0.0100 0.2496; 0.2375 0.0091 0.7372; 0.2600 0.2305 0.9819; 0.2324 0.5083 0.7506; 0.2648 0.7395 0.0009; 0.5196 0.0076 0.0014; 0.5209 0.0215 0.5181; 0.7402 0.0035 0.2509; 0.7311 0.5076 0.2496; 0.7346 0.5082 0.7479; 0.7611 0.7400 0.4964", "O": "0.1438 0.1489 0.1237; 0.1187 0.1507 0.3728; 0.1346 0.1419 0.6174; 0.1243 0.1463 0.8605; 0.0770 0.4026 0.1759; 0.1739 0.4129 0.4554; 0.0630 0.4084 0.6877; 0.1861 0.4057 0.9343; 0.1286 0.6540 0.1262; 0.1025 0.6469 0.3851; 0.1216 0.6395 0.6307; 0.1150 0.6380 0.8766; 0.0727 0.9073 0.1893; 0.1817 0.9137 0.4204; 0.0809 0.8949 0.6561; 0.1906 0.8937 0.8987; 0.3880 0.1393 0.1264; 0.3761 0.0956 0.3803; 0.3884 0.1298 0.6261; 0.3693 0.0981 0.8714; 0.3910 0.3537 0.3684; 0.3249 0.3519 0.6655; 0.4272 0.3398 0.9283; 0.3909 0.6035 0.1265; 0.3663 0.6772 0.3822; 0.3565 0.6182 0.6294; 0.3640 0.6008 0.8830; 0.3255 0.8513 0.1765; 0.3436 0.8793 0.6238; 0.4344 0.8408 0.9472; 0.6423 0.1393 0.1283; 0.6224 0.1415 0.3809; 0.6380 0.1534 0.6259; 0.6167 0.1444 0.8778; 0.5596 0.4015 0.1671; 0.6716 0.3933 0.4135; 0.5685 0.4104 0.6906; 0.6817 0.4032 0.9278; 0.6342 0.6402 0.1205; 0.6143 0.6466 0.3643; 0.6381 0.6423 0.6208; 0.6259 0.6369 0.8788; 0.5691 0.9123 0.1804; 0.6562 0.8984 0.4263; 0.5759 0.9291 0.6823; 0.6833 0.9069 0.9266; 0.8815 0.1127 0.1320; 0.8667 0.1059 0.3784; 0.8887 0.1041 0.6251; 0.8611 0.1151 0.8718; 0.8191 0.3470 0.1738; 0.9290 0.3436 0.4237; 0.8201 0.3427 0.6702; 0.9354 0.3376 0.9293; 0.8836 0.6072 0.1244; 0.8606 0.6045 0.3751; 0.8797 0.6075 0.6247; 0.8684 0.5969 0.8742; 0.8197 0.8422 0.1693; 0.9216 0.8489 0.4196; 0.8194 0.8453 0.6727; 0.9249 0.8294 0.9164"}}, "notes_on_the_results": {"doubts": ["The cell that is listed as tetragonal is so only on average. It has distorted with the cell's own period, and only 62% of the Hf and Zr that could have eight bonds keep them. An undistorted tetragonal phase would lie higher."]}, "run_times": ["one phase's search with PET-MAD, and its r²SCAN+rVV10 relaxations in our DFT code, 3 runs (94 atoms): 1,445 to 1,863 s each on 4 vCPUs (AMD EPYC).", "one phase's search with PET-MAD, and its r²SCAN+rVV10 relaxations in our DFT code, 17 runs (94 atoms): 797 to 6,598 s each on 8 vCPUs (AMD EPYC).", "tighter r²SCAN+rVV10 relaxations of the phases in our DFT code, 12 runs (94 atoms): 106 to 264 s each on 8 vCPUs (Intel Xeon).", "r²SCAN+rVV10 single points in our DFT code, with a search for lower electronic states and Bader charges (94 atoms): 932 s on 16 vCPUs (AMD EPYC).", "the phases, bands and saddle relaxed again in r²SCAN, in our DFT code, with steps from PET-MAD (94 atoms): 1,215 s on 8 vCPUs (AMD EPYC).", "tighter r²SCAN relaxations of the phases in our DFT code (94 atoms): 522 s on 8 vCPUs (Intel Xeon).", "r²SCAN single points in our DFT code, with a search for lower electronic states (94 atoms): 372 s on 16 vCPUs (AMD EPYC).", "the phases, bands and saddle relaxed again in PBEsol, in our DFT code, with steps from PET-MAD (94 atoms): 1,003 s on 8 vCPUs (AMD EPYC).", "tighter PBEsol relaxations of the phases in our DFT code (94 atoms): 391 s on 8 vCPUs (Intel Xeon).", "PBEsol single points in our DFT code, with a search for lower electronic states (94 atoms): 273 s on 16 vCPUs (AMD EPYC).", "the phases, bands and saddle relaxed again in LDA, in our DFT code, with steps from PET-MAD (94 atoms): 497 s on 8 vCPUs (AMD EPYC).", "tighter LDA relaxations of the phases in our DFT code (94 atoms): 176 s on 8 vCPUs (AMD EPYC).", "LDA single points in our DFT code, with a search for lower electronic states (94 atoms): 186 s on 16 vCPUs (AMD EPYC).", "HSE06 single points in our DFT code, with a search for lower electronic states (94 atoms): 62 s on one H200.", "r²SCAN+rVV10 single points in our DFT code, with a search for lower electronic states, 2 runs (94 atoms): 149 to 197 s each on 16 vCPUs (AMD EPYC)."]}